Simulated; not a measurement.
{"formula": "YMg11Al", "space_group": "C2/m", "property": "Bader charges", "method": {"name": "r²SCAN, with Bader's analysis of the density", "program": "our DFT code", "known_error": "In our tests on over 100 crystals, our DFT code's and VASP's mean charges of an element differed by 0.01 e in the median, and by about 0.3 e at most, in perchlorates, where our DFT code's match a calculation with all the electrons."}, "notes": ["Sites are numbered by element in the order of the structure's list, and are given only where an element's atoms differ by 0.05 e or more.", "A Bader charge is not an oxidation state: in a salt it's usually smaller, and in an alloy it also counts how the atoms share the space.", "Our own script averages the atoms' charges, and gives any maximum of the density on a bond between two like atoms of a non-metal or metalloid to those atoms.", "Electrons between the atoms, as in an electride, count as an atom's unless the density has a maximum there."], "values": {"mean_charges_e": {"Y": 1.34, "Mg": 0.8, "Al": -5.32}, "charges_of_unlike_sites_e": {"Mg1": 0.95, "Mg2": 0.79, "Mg3": 0.8, "Mg4": 0.77}, "mean_basin_volumes_Å3": {"Y": 22.9, "Mg": 14.3, "Al": 69.7}, "electrons_outside_the_atoms_per_formula_unit": 4.82}, "structure": {"cell": {"a": 5.784, "b": 14.395, "c": 7.663, "beta": 111.57}, "sites": [["Y", "2a", 0, 0, 0], ["Mg", "2c", 0, 0, 0.5], ["Mg", "4e", 0.25, 0.25, 0], ["Mg", "8j", 0.1041, 0.3957, 0.2139], ["Mg", "8j", 0.1797, 0.1735, 0.3552], ["Al", "2d", 0, 0.5, 0.5]], "relaxed_in": "r²SCAN", "starting_structure": "a calculated one from the Alexandria database"}, "ground_state": {"method": "r²SCAN", "program": "our DFT code", "energy_above_hull_meV_per_atom": 44, "magnetic_order": "none"}, "notes_on_the_results": {"notes": ["The density has maxima away from the nuclei, whose 4.82 electrons per formula unit belong to no atom.", "The basins leave out 16% of the cell, where the density is under 0.001 electrons per bohr³ or belongs to no atom."]}, "run_times": {"this_property": ["Our DFT code, r²SCAN single point with Bader charges (13 atoms, 375 k-points): 44 s on 16 vCPUs (AMD EPYC)."]}}